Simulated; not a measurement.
{"formula": "Cs3LiPa2Se6", "space_group": "C2/m", "property": "effective masses", "method": {"name": "r²SCAN+rVV10 without spin–orbit coupling or phonons, as the bare bands' conductivity masses, averaged over each edge's carriers at 300 K", "program": "The DFT code and BoltzTraP2 26.3.1", "known_error": "We have no test on magnets or on bands as narrow as its holes', whose masses depend strongly on the functional, and whose real carriers often hop as small polarons."}, "notes": ["A carrier's mass is the harmonic mean over directions.", "The distance to the next band is the least at one k-point, among the states within 0.1 eV of the edge.", "The moments are held in their order, which a real crystal may have lost at 300 K. Another order, even of nearly the same energy, can halve or double a heavy mass.", "Values are capped at 50 mₑ. A heavier mass is only rough, and the interpolation's noise can make it far too light.", "In reality an actinide's 5f bands are much changed by spin–orbit coupling and by correlation, which are left out, so the figures for any edge that is made of them are only a rough guide.", "Coordinates of k are in the reciprocal axes of the conventional cell.", "The remaining notes are on the crystal's structure and ground state.", "Few compounds of Pa have been made, so a missing competing phase is likelier than usual.", "A partly filled 5f shell has several states in r²SCAN, and a calculation can end in one that is up to 0.1 eV per atom above the lowest, with another gap and another ranking of the magnetic orders.", "r²SCAN puts the filled 5f levels of protactinium too high and the empty ones too low, so the real gap may be much wider than r²SCAN's.", "With spin–orbit coupling a gap in r²SCAN+rVV10 is usually too narrow, so it needn't be nearer the real one than the gap without.", "r²SCAN+rVV10 can choose the wrong magnetic order, or give one to a crystal that really has none."], "caution": "Some of these results are doubtful; see the notes after them.", "structure": {"cell": {"a": 7.404, "b": 12.855, "c": 8.63, "beta": 106.39}, "sites": [["Cs", "2a", 0, 0, 0], ["Cs", "4g", 0, 0.3418, 0], ["Li", "2d", 0, 0.5, 0.5], ["Pa", "4h", 0, 0.1671, 0.5], ["Se", "4i", 0.2177, 0, 0.683], ["Se", "8j", 0.2363, 0.3262, 0.6894]], "relaxed_in": "r²SCAN+rVV10", "starting_structure": "a calculated one from the Alexandria database"}, "values": {"electron_mass_mₑ": 2.1, "electron_masses_by_direction_mₑ": {"at 16° from c": 1.8, "at 16° from the normal to the bc plane": 2.1, "along b": 2.4}, "electron_density_of_states_mass_mₑ": 2.9, "effective_density_of_conduction_states_at_300_K_per_cm3": 1.2e+20, "conduction_bottom_at": "zone-boundary point k = (0.5, 0.5, −0.5)", "distance_to_the_next_conduction_band_of_its_spin_eV": 0.05, "hole_mass_mₑ": "over 50", "hole_masses_by_direction_mₑ": {"at 3° from [101]": "over 50", "at 12° from [10−1]": "over 50", "along b": "over 50"}, "hole_density_of_states_mass_mₑ": 29, "effective_density_of_valence_states_at_300_K_per_cm3": 3.9e+21, "valence_top_at": "zone-boundary point k = (0, 1, 0)", "distance_to_the_next_valence_band_of_its_spin_eV": 1.85}, "ground_state": {"method": "r²SCAN+rVV10", "program": "dft", "energy_above_hull_meV_per_atom": 18, "magnetic_order": "antiferromagnetic"}, "notes_on_the_results": {"notes": ["The valence band comes within 0.02 eV of its top at the zone-boundary point k = (0.5, 0.5, −0.5) too.", "Holes, whose edge lies at the zone-boundary point k = (0, 1, 0): 350 mₑ at 3° from [101], 1400 at 12° from [10−1] and 2000 along b, with a harmonic mean of 740. Their band comes within 0.02 eV of that edge at the zone-boundary point k = (0.5, 0.5, −0.5), where the gap counts as direct. Their density-of-states mass, with all bands and valleys, is 28.8 mₑ. At the edge's own wavevector, the next band of its spin lies 1.89 eV lower. Among the states within 0.1 eV of the edge, that vertical distance falls to about 1.85 eV.", "The gap of these bands, 0.79 eV, is well under HSE06's, 2.23, so their edges may be other states than the real ones, or have other shapes.", "The remaining notes are on the crystal's structure and ground state.", "The ground state's moments on protactinium are the spins alone, without the orbital moments that spin–orbit coupling brings. The real moments on protactinium, and their order, may be quite different, or they may vanish."]}, "run_times": {"this_property": ["r²SCAN+rVV10 single point with band energies, 5 runs (12 atoms, 100 k-points, spin-polarised): from 33 s (bands at 55 k-points) to 2.7 min (bands at 320 k-points) on 16 vCPUs, summing to 7.3 min.", "BoltzTraP2, band interpolation and Boltzmann transport (12 atoms, 10 bands, 343 irreducible k-points): 6 s on 4 vCPUs (AMD EPYC).", "Together these used 2.0 vCPU-hours."]}}